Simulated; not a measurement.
{"formula": "LaY5S6", "space_group": "C2/m", "property": "surface energy and work function", "of": {"face": "(0 0 1)", "terminations": ["LaY2, with 3 S at 1.65 Å beneath it as cut", "3 S, with 3 Y at 1.57 Å beneath it as cut"]}, "method": {"name": "r²SCAN on a slab", "program": "dft", "known_error": "In our r²SCAN tests, work functions were 0.2 eV too low on average and up to 0.7 (37 faces of 16 crystals), and five elements' mean surface energies within 21% of measurement; compounds' are untested."}, "notes": ["The surface stress is rough: in our test on one face of a metal, it went from 0.8 to 1.9 N/m with the mesh and the thickness.", "The cut breaks 14.8 Y–S (2.78 to 2.79 Å) and 7.4 La–S (2.87 to 2.89 Å) bonds per nm², for the two new faces together.", "The slab's two sides differ, so its energy and stress are their means, and any pair of numbers is in the order of the terminations.", "The slab is bare and stoichiometric. A learned potential (PET-OMat) chose its cut and starting positions, from which r²SCAN relaxed it, with its middle held. A reconstruction may have been missed, and no other thickness was tried."], "structure": {"cell": {"a": 6.844, "b": 11.863, "c": 6.841, "beta": 109.5}, "sites": [["La", "2a", 0, 0, 0], ["Y", "2d", 0, 0.5, 0.5], ["Y", "4g", 0, 0.3338, 0], ["Y", "4h", 0, 0.1623, 0.5], ["S", "4i", 0.2599, 0, 0.7456], ["S", "8j", 0.2418, 0.3273, 0.7423]], "relaxed_in": "r²SCAN", "starting_structure": "a calculated one from the Alexandria database", "slab": {"atoms": 24, "thickness_A": 12.9, "surface_cell": {"a": 6.84, "b": 6.85, "gamma": 120.0}}}, "values": {"mean_surface_energy_J_per_m2": 1.23, "work_function_eV": [3.5, 5.3], "mean_tensile_surface_stress_averaged_over_directions_N_per_m": 0.2, "outer_atoms_move_out_from_slab_middle_A": [{"La": 0.17, "Y": -0.15}, {"S": -0.07}]}, "ground_state": {"method": "r²SCAN", "program": "dft", "energy_above_hull_meV_per_atom": 11, "magnetic_order": "none"}, "notes_on_the_results": {"notes": ["Another cut of this face gives 1.23 J/m²."]}, "run_times": {"this_property": ["The learned potential PET-OMat, first guess at the structure, which DFT may not use (12 atoms): 9 s on 4 vCPUs (AMD EPYC).", "The learned potential PET-OMat, screening and relaxations of candidate slabs, 3 runs (at most 112 atoms): from 40 s (1 face) to 3.6 min (17 faces) on 16 vCPUs (AMD EPYC), summing to 5.1 min.", "r²SCAN relaxation in a fixed cell, 4 runs (cell with vacuum, 6 steps): from 67 s (24 atoms, 36 k-points) to 3.5 min (48 atoms, 24 k-points) on 16 vCPUs (Intel Xeon), summing to 8.1 min.", "r²SCAN single point, 8 runs: from 28 s (12 atoms, 704 k-points) to 2.5 min (48 atoms, 40 k-points, cell with vacuum) on 16 vCPUs (Intel Xeon), summing to 11 min.", "Together these used 6.4 vCPU-hours.", "These runs were for 4 cuts of its faces together."]}}